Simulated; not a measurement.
{"material": "amorphous Ga₁O₁.₂₉N₀.₁₄ on monolayer WS₂", "family": "amorphous insulators on monolayer channels", "design": {"channel": "WS2", "host": "Ga", "guest": null, "share": 0.3, "nitrogen": 0.1}, "what": "one periodic stack of amorphous Ga₁O₁.₂₉N₀.₁₄ and monolayer WS₂, with two interfaces", "formula": "Ga57W12H8N9O76S24", "method": "A stack is periodic, with one perfect trigonal prismatic sheet of 12 formula units between the two faces of a film of the insulator. The film was melted and quenched alone by the learned potential PET-MAD, with every mass set to 25 u, and four hydrogens on each face, which extra anions balance (two H₂O in an oxide). Restraints kept it within 21 Å, the anions apart, and each hydrogen on an anion near its face. That potential, with D3's dispersion, laid the sheet on the film and set the stack's height. Then r²SCAN+rVV10 relaxed its atoms for up to about eight steps at Γ, and r²SCAN at one other k-point lined up the sheet and the film's middle by the potentials at their atoms. The insulator's edges are medians over 6 cells of the glass alone, which PET-MAD quenched and r²SCAN relaxed. They are from PBE0 with 1/ε∞ of exact exchange, in one snapshot of PET-MAD's zero-point and 300 K vibrations. The sheet is cut from the 2H crystal, as r²SCAN+rVV10 relaxes that. Its edges are the free sheet's in HSE06, each moved as spin–orbit coupling moves r²SCAN's. The code is our DFT code, but for the crystal, the spin–orbit shifts and the glass's ε∞, which are VASP's.", "check_against_measurements": {"summary": "This method failed its check, against 20 barriers for holes by photoemission on MoS₂ and WS₂ of one or more layers. A change of insulator was 1.31 eV off (root mean square), where 0.5 was allowed and predicting no change gives 1.28. The values were 1.0 eV off, and the worst, one each of TiO₂ and ZnO, 2.5 eV. Three changes of channel on silica were 0.95 eV off, against 0.57. Six conduction edges by internal photoemission were from 0.4 eV too low to 1.4 eV too high. These figures are from before hydrogen was tethered to the anions in the melt. The channel's gap, which the barrier for electrons subtracts, is unchecked, as are the density, the permittivity and the bonds.", "properties": {}}, "caveats": ["The barriers rest on the dipoles of the film's faces, which the potential and the assumed amount of hydrogen set, and the standard errors leave that out. The potential feels no long-range field, and nothing keeps a film unpolarised. So a stack's barriers are for the film's middle, between faces whose own can differ by 2 eV. An insulator that is grown on a sheet may meet it quite differently, and its screening of the sheet's gap isn't included.", "A stack has a gap if r²SCAN gives it over 0.3 eV at its one k-point. The others are averaged in, and the mean is unsound if they are the majority.", "By our own rule, a cell is partly crystallised if its cations' strongest Bragg peak is over half a perfect crystal's. Glassy ones have 0.15 to 0.4 of it, and some lie between.", "The hybrid's gaps of these glasses can miss those of real films by about 2 eV either way. Silica's is 9.9 eV against a measured 8.9 (Afanas'ev and Stesmans, 2000).", "The quick quench leaves defects in some films, such as molecules of water, or silicon with under four anions."], "this_stack": {"electron_barrier_ev": -0.379, "hole_barrier_ev": 2.574, "r2scan_gap_at_one_k_point_ev": 1.634}, "mean_of_all_stacks": {"electron_barrier_ev": -0.213, "hole_barrier_ev": 2.412, "percent_with_a_gap": 93.75}, "partly_crystallised": false, "strongest_bragg_peak_of_the_cations": 0.273, "closest_pair_across_without_hydrogen": {"atoms": "S–O", "angstrom": 2.82}, "hydrogens_on_no_anion": 0, "oxygens_with_two_or_more_hydrogens": 1, "quench_ps": 15.6, "structure_from_learned_potential": {"lattice_angstrom": [[10.97, 0.0, 0.0], [-5.485, 9.5, 0.0], [0.0, 0.0, 25.647]], "sites_fractional": [["W", 0.1207, 0.6415, 0.0665], ["S", 0.786, 0.3086, 0.0067], ["S", 0.7875, 0.3081, 0.1282], ["W", 0.2874, 0.9755, 0.0676], ["S", 0.9525, 0.6421, 0.0063], ["S", 0.9566, 0.6446, 0.1271], ["W", 0.1198, 0.1421, 0.0677], ["S", 0.784, 0.8069, 0.008], ["S", 0.7882, 0.8096, 0.1294], ["W", 0.2863, 0.475, 0.0678], ["S", 0.9531, 0.1404, 0.0067], ["S", 0.954, 0.1428, 0.1286], ["W", 0.4539, 0.8084, 0.0678], ["S", 0.1208, 0.4745, 0.0061], ["S", 0.1191, 0.4759, 0.1279], ["W", 0.4521, 0.3073, 0.0689], ["S", 0.1192, 0.9743, 0.0073], ["S", 0.1203, 0.9756, 0.1284], ["W", 0.6195, 0.6417, 0.0694], ["S", 0.2873, 0.3083, 0.0071], ["S", 0.2852, 0.3086, 0.1291], ["W", 0.7864, 0.9751, 0.0682], ["S", 0.4546, 0.6414, 0.0075], ["S", 0.4516, 0.6414, 0.1295], ["W", 0.6194, 0.1413, 0.068], ["S", 0.2878, 0.8094, 0.0062], ["S", 0.2858, 0.808, 0.128], ["W", 0.7871, 0.4753, 0.0679], ["S", 0.4534, 0.1428, 0.0072], ["S", 0.4528, 0.1411, 0.1293], ["W", 0.9526, 0.8087, 0.0676], ["S", 0.6176, 0.4741, 0.0091], ["S", 0.6207, 0.4743, 0.1296], ["W", 0.9538, 0.3084, 0.0672], ["S", 0.6206, 0.9752, 0.007], ["S", 0.6201, 0.9753, 0.129], ["O", 0.303, 0.0474, 0.3014], ["Ga", 0.166, 0.6781, 0.3675], ["Ga", 0.9939, 0.302, 0.5681], ["Ga", 0.4275, 0.229, 0.2909], ["O", 0.3822, 0.5495, 0.5242], ["O", 0.6728, 0.3107, 0.5427], ["Ga", 0.284, 0.3613, 0.5007], ["O", 0.3984, 0.8284, 0.8106], ["Ga", 0.9432, 0.3667, 0.3577], ["Ga", 0.5229, 0.8027, 0.3318], ["O", 0.1916, 0.2815, 0.8343], ["Ga", 0.8168, 0.9625, 0.5986], ["Ga", 0.2053, 0.3058, 0.2732], ["O", 0.6921, 0.715, 0.4972], ["O", 0.4026, 0.9731, 0.6999], ["O", 0.5883, 0.2259, 0.2679], ["O", 0.0371, 0.8592, 0.4592], ["Ga", 0.2007, 0.8476, 0.4633], ["O", 0.6435, 0.9657, 0.6718], ["O", 0.2262, 0.8316, 0.5376], ["Ga", 0.5298, 0.7762, 0.6513], ["N", 0.087, 0.7575, 0.6578], ["O", 0.7471, 0.5079, 0.3265], ["O", 0.1989, 0.375, 0.7253], ["Ga", 0.559, 0.0885, 0.6526], ["Ga", 0.3272, 0.196, 0.6749], ["O", 0.5995, 0.757, 0.8752], ["O", 0.3034, 0.5907, 0.8934], ["O", 0.8942, 0.8462, 0.3224], ["O", 0.9581, 0.4171, 0.5222], ["Ga", 0.0787, 0.937, 0.8839], ["O", 0.3252, 0.0593, 0.7973], ["O", 0.1139, 0.2551, 0.5367], ["O", 0.4553, 0.8247, 0.4909], ["O", 0.9027, 0.85, 0.9028], ["Ga", 0.1429, 0.2574, 0.4001], ["O", 0.7844, 0.0399, 0.3362], ["Ga", 0.3983, 0.4923, 0.7252], ["Ga", 0.738, 0.0122, 0.7357], ["Ga", 0.7512, 0.3971, 0.2738], ["O", 0.6004, 0.3512, 0.4463], ["O", 0.6939, 0.3619, 0.7831], ["Ga", 0.7332, 0.7142, 0.7345], ["Ga", 0.7444, 0.7235, 0.8705], ["Ga", 0.4315, 0.4846, 0.3563], ["Ga", 0.7322, 0.6735, 0.3261], ["O", 0.5696, 0.9351, 0.2736], ["O", 0.6218, 0.8054, 0.5872], ["O", 0.2406, 0.0842, 0.9031], ["N", 0.9015, 0.6829, 0.5508], ["O", 0.3487, 0.2503, 0.5405], ["O", 0.6809, 0.8405, 0.7648], ["O", 0.533, 0.0379, 0.5783], ["Ga", 0.8901, 0.8235, 0.5046], ["O", 0.139, 0.7834, 0.8777], ["O", 0.2908, 0.6635, 0.7141], ["O", 0.8314, 0.4831, 0.6177], ["O", 0.8411, 0.5197, 0.2231], ["Ga", 0.7804, 0.625, 0.6176], ["O", 0.7542, 0.6543, 0.4008], ["Ga", 0.8435, 0.4868, 0.5449], ["O", 0.0897, 0.5211, 0.3284], ["O", 0.1424, 0.9806, 0.6053], ["O", 0.1726, 0.0587, 0.7099], ["O", 0.4608, 0.326, 0.3576], ["O", 0.938, 0.8225, 0.7321], ["Ga", 0.7784, 0.2586, 0.7619], ["Ga", 0.6458, 0.4538, 0.8311], ["O", 0.5969, 0.5122, 0.5872], ["Ga", 0.662, 0.115, 0.3083], ["Ga", 0.5264, 0.7583, 0.8124], ["O", 0.1206, 0.7665, 0.7705], ["Ga", 0.9441, 0.0365, 0.3118], ["O", 0.0548, 0.0096, 0.8154], ["O", 0.894, 0.4534, 0.4116], ["O", 0.842, 0.9133, 0.4309], ["O", 0.8171, 0.1347, 0.5727], ["Ga", 0.016, 0.9272, 0.6652], ["Ga", 0.0432, 0.48, 0.4578], ["O", 0.0701, 0.0779, 0.3692], ["O", 0.4522, 0.3514, 0.7188], ["Ga", 0.5634, 0.6395, 0.5487], ["Ga", 0.4027, 0.8574, 0.5551], ["Ga", 0.996, 0.8865, 0.3893], ["Ga", 0.2653, 0.7876, 0.6747], ["Ga", 0.333, 0.9656, 0.3555], ["Ga", 0.2049, 0.7143, 0.8232], ["N", 0.9063, 0.1814, 0.7565], ["N", 0.5518, 0.65, 0.3169], ["O", 0.5933, 0.8697, 0.4011], ["O", 0.5508, 0.0798, 0.3657], ["Ga", 0.6343, 0.3765, 0.7126], ["Ga", 0.6537, 0.7398, 0.4288], ["Ga", 0.0333, 0.1626, 0.7978], ["O", 0.7573, 0.5697, 0.6989], ["O", 0.1392, 0.5242, 0.8097], ["N", 0.7407, 0.5473, 0.8939], ["Ga", 0.6842, 0.1459, 0.5323], ["O", 0.7169, 0.6349, 0.8017], ["N", 0.7035, 0.2526, 0.6907], ["O", 0.1271, 0.8247, 0.3687], ["Ga", 0.0768, 0.2506, 0.6697], ["O", 0.8266, 0.2915, 0.303], ["Ga", 0.0825, 0.7909, 0.5846], ["Ga", 0.3428, 0.6339, 0.4615], ["O", 0.2807, 0.2567, 0.4428], ["Ga", 0.2695, 0.4736, 0.8388], ["O", 0.6321, 0.0721, 0.7796], ["Ga", 0.5189, 0.9808, 0.4332], ["O", 0.9598, 0.2419, 0.4036], ["O", 0.2052, 0.4783, 0.2514], ["N", 0.3595, 0.0135, 0.4331], ["O", 0.9422, 0.9762, 0.5475], ["O", 0.4604, 0.5917, 0.4208], ["Ga", 0.4416, 0.9938, 0.7728], ["O", 0.3489, 0.7965, 0.342], ["O", 0.5454, 0.6424, 0.6903], ["O", 0.1832, 0.4272, 0.4527], ["O", 0.6957, 0.0955, 0.4644], ["O", 0.0328, 0.1613, 0.2613], ["O", 0.238, 0.3748, 0.344], ["O", 0.9574, 0.484, 0.7253], ["Ga", 0.5179, 0.3142, 0.5727], ["Ga", 0.8008, 0.0511, 0.4106], ["N", 0.0334, 0.3733, 0.6355], ["O", 0.8246, 0.8014, 0.6408], ["O", 0.3703, 0.3285, 0.2517], ["Ga", 0.1357, 0.9446, 0.7673], ["N", 0.1886, 0.6689, 0.4424], ["O", 0.4665, 0.363, 0.8508], ["Ga", 0.8794, 0.3787, 0.6591], ["O", 0.4748, 0.211, 0.6355], ["O", 0.2279, 0.2533, 0.6339], ["Ga", 0.1358, 0.5055, 0.7358], ["Ga", 0.3178, 0.1929, 0.8466], ["O", 0.4173, 0.5681, 0.7915], ["Ga", 0.9708, 0.6648, 0.7163], ["Ga", 0.1585, 0.1336, 0.5712], ["O", 0.3725, 0.7704, 0.62], ["Ga", 0.7277, 0.4698, 0.4002], ["Ga", 0.4262, 0.2201, 0.4229], ["O", 0.9461, 0.0588, 0.6571], ["H", 0.1608, 0.5039, 0.2832], ["H", 0.3026, 0.5514, 0.2481], ["H", 0.482, 0.92, 0.2587], ["H", 0.8547, 0.4706, 0.1946], ["H", 0.1898, 0.7928, 0.9099], ["H", 0.8426, 0.5747, 0.9002], ["H", 0.6855, 0.4995, 0.9267], ["H", 0.4013, 0.6371, 0.9046]]}, "structure_after_r2scan": {"lattice_angstrom": [[10.97, 0.0, 0.0], [-5.485, 9.5, 0.0], [0.0, 0.0, 25.647]], "sites_fractional": [["W", 0.0785, 0.6664, 0.0711], ["S", 0.7449, 0.3328, 0.01], ["S", 0.7449, 0.3317, 0.132], ["W", 0.2457, 1.0, 0.0713], ["S", 0.9124, 0.6667, 0.01], ["S", 0.9127, 0.6685, 0.132], ["W", 0.0789, 0.1663, 0.0712], ["S", 0.7443, 0.8319, 0.0103], ["S", 0.7466, 0.8339, 0.133], ["W", 0.2458, 0.499, 0.0714], ["S", 0.912, 0.1656, 0.0098], ["S", 0.9121, 0.1663, 0.1324], ["W", 0.4123, 0.8328, 0.0714], ["S", 0.0794, 0.4995, 0.0099], ["S", 0.0783, 0.4993, 0.1317], ["W", 0.4117, 0.3319, 0.0721], ["S", 0.0787, 0.9993, 0.0102], ["S", 0.0788, 0.9998, 0.1326], ["W", 0.5793, 0.6665, 0.0722], ["S", 0.2463, 0.3328, 0.0101], ["S", 0.2447, 0.3321, 0.1329], ["W", 0.7453, 0.9993, 0.0713], ["S", 0.4133, 0.666, 0.0108], ["S", 0.4118, 0.6662, 0.133], ["W", 0.578, 0.1656, 0.0712], ["S", 0.2458, 0.8331, 0.01], ["S", 0.2452, 0.8328, 0.1324], ["W", 0.7462, 0.5, 0.0716], ["S", 0.4122, 0.1667, 0.0103], ["S", 0.4119, 0.1652, 0.1331], ["W", 0.9121, 0.8334, 0.071], ["S", 0.5774, 0.4991, 0.0114], ["S", 0.5796, 0.499, 0.1334], ["W", 0.9118, 0.3323, 0.0709], ["S", 0.5785, 0.9991, 0.01], ["S", 0.5788, 0.9996, 0.1326], ["O", 0.3214, 0.0449, 0.2989], ["Ga", 0.1796, 0.6741, 0.3657], ["Ga", 0.0039, 0.2962, 0.5664], ["Ga", 0.4437, 0.2276, 0.2888], ["O", 0.3932, 0.5444, 0.5229], ["O", 0.6838, 0.3051, 0.5421], ["Ga", 0.2947, 0.3567, 0.4989], ["O", 0.4027, 0.8208, 0.8096], ["Ga", 0.9555, 0.3598, 0.3574], ["Ga", 0.5373, 0.7984, 0.3301], ["O", 0.1951, 0.2741, 0.8344], ["Ga", 0.8296, 0.9564, 0.5968], ["Ga", 0.2155, 0.3004, 0.2717], ["O", 0.7027, 0.7104, 0.496], ["O", 0.4113, 0.9705, 0.6994], ["O", 0.605, 0.2255, 0.2657], ["O", 0.049, 0.8511, 0.4573], ["Ga", 0.2142, 0.8429, 0.462], ["O", 0.6513, 0.9601, 0.6723], ["O", 0.2382, 0.8279, 0.5366], ["Ga", 0.5399, 0.7714, 0.6508], ["N", 0.096, 0.7552, 0.6569], ["O", 0.7576, 0.4991, 0.324], ["O", 0.2082, 0.3708, 0.7235], ["Ga", 0.569, 0.0845, 0.6524], ["Ga", 0.3375, 0.1895, 0.6744], ["O", 0.5986, 0.747, 0.8752], ["O", 0.3034, 0.5911, 0.8899], ["O", 0.9074, 0.8378, 0.3208], ["O", 0.9711, 0.4142, 0.5213], ["Ga", 0.0781, 0.9265, 0.8842], ["O", 0.3295, 0.0516, 0.7977], ["O", 0.1264, 0.2513, 0.5362], ["O", 0.4663, 0.8198, 0.4899], ["O", 0.9024, 0.8406, 0.9037], ["Ga", 0.1541, 0.2508, 0.3982], ["O", 0.7949, 0.0297, 0.3346], ["Ga", 0.4078, 0.486, 0.7248], ["Ga", 0.7428, 0.0044, 0.7365], ["Ga", 0.7722, 0.3928, 0.2712], ["O", 0.6115, 0.3432, 0.4451], ["O", 0.7044, 0.3587, 0.7833], ["Ga", 0.7424, 0.7083, 0.7359], ["Ga", 0.7434, 0.7136, 0.8722], ["Ga", 0.443, 0.4792, 0.3547], ["Ga", 0.7452, 0.6656, 0.3249], ["O", 0.5823, 0.9298, 0.2717], ["O", 0.6328, 0.8, 0.5869], ["O", 0.2398, 0.0736, 0.9034], ["N", 0.9122, 0.6771, 0.5493], ["O", 0.361, 0.2465, 0.5388], ["O", 0.6869, 0.833, 0.7655], ["O", 0.5449, 0.0333, 0.5778], ["Ga", 0.9015, 0.8178, 0.5023], ["O", 0.1392, 0.7738, 0.877], ["O", 0.2997, 0.6606, 0.7127], ["O", 0.8428, 0.4787, 0.617], ["O", 0.8867, 0.5173, 0.2242], ["Ga", 0.7914, 0.62, 0.6164], ["O", 0.7634, 0.644, 0.3995], ["Ga", 0.8545, 0.4814, 0.5441], ["O", 0.0983, 0.5159, 0.3272], ["O", 0.1552, 0.9767, 0.6039], ["O", 0.1824, 0.0528, 0.7095], ["O", 0.4732, 0.3209, 0.3564], ["O", 0.9459, 0.8178, 0.7315], ["Ga", 0.7838, 0.2511, 0.762], ["Ga", 0.651, 0.4454, 0.8318], ["O", 0.6079, 0.5075, 0.5863], ["Ga", 0.6755, 0.1094, 0.3061], ["Ga", 0.5297, 0.7504, 0.8119], ["O", 0.1278, 0.7604, 0.7703], ["Ga", 0.9552, 0.0274, 0.3103], ["O", 0.0576, 0.0012, 0.8154], ["O", 0.9044, 0.4458, 0.4108], ["O", 0.8543, 0.9051, 0.4292], ["O", 0.8285, 0.1281, 0.5713], ["Ga", 0.0279, 0.9219, 0.664], ["Ga", 0.0555, 0.4772, 0.4567], ["O", 0.0827, 0.0713, 0.3675], ["O", 0.4621, 0.3462, 0.7181], ["Ga", 0.5742, 0.635, 0.5476], ["Ga", 0.4145, 0.8532, 0.554], ["Ga", 0.0109, 0.8809, 0.3873], ["Ga", 0.2754, 0.7858, 0.6736], ["Ga", 0.3478, 0.961, 0.3531], ["Ga", 0.2098, 0.7055, 0.824], ["N", 0.9109, 0.1741, 0.757], ["N", 0.5659, 0.6452, 0.3165], ["O", 0.6056, 0.8637, 0.4003], ["O", 0.565, 0.074, 0.3637], ["Ga", 0.6455, 0.3739, 0.7128], ["Ga", 0.6649, 0.7318, 0.4271], ["Ga", 0.0363, 0.1546, 0.7985], ["O", 0.7679, 0.5664, 0.6988], ["O", 0.1444, 0.5165, 0.8076], ["N", 0.7347, 0.5355, 0.8965], ["Ga", 0.6951, 0.14, 0.5313], ["O", 0.7229, 0.6271, 0.8029], ["N", 0.7118, 0.2485, 0.6908], ["O", 0.1418, 0.8211, 0.3658], ["Ga", 0.0892, 0.2461, 0.6679], ["O", 0.8411, 0.2836, 0.3023], ["Ga", 0.0929, 0.787, 0.583], ["Ga", 0.3544, 0.6291, 0.46], ["O", 0.2912, 0.2504, 0.4413], ["Ga", 0.2733, 0.4663, 0.838], ["O", 0.6364, 0.0655, 0.7794], ["Ga", 0.5321, 0.9768, 0.4314], ["O", 0.9705, 0.2323, 0.402], ["O", 0.2003, 0.4642, 0.2478], ["N", 0.3727, 0.0086, 0.4312], ["O", 0.9546, 0.9705, 0.5454], ["O", 0.4709, 0.5844, 0.4198], ["Ga", 0.4459, 0.9866, 0.7728], ["O", 0.3627, 0.7911, 0.3405], ["O", 0.555, 0.6378, 0.6905], ["O", 0.193, 0.4218, 0.4515], ["O", 0.7078, 0.0899, 0.4635], ["O", 0.0446, 0.1528, 0.26], ["O", 0.2489, 0.3697, 0.3424], ["O", 0.9681, 0.4803, 0.7232], ["Ga", 0.5293, 0.3097, 0.5719], ["Ga", 0.8116, 0.0419, 0.409], ["N", 0.0409, 0.3657, 0.6342], ["O", 0.8384, 0.7974, 0.6385], ["O", 0.3828, 0.327, 0.2511], ["Ga", 0.141, 0.9379, 0.7674], ["N", 0.2009, 0.6648, 0.4409], ["O", 0.4696, 0.353, 0.8491], ["Ga", 0.8884, 0.373, 0.6588], ["O", 0.4837, 0.2045, 0.6341], ["O", 0.2405, 0.2486, 0.633], ["Ga", 0.1459, 0.5017, 0.7343], ["Ga", 0.3204, 0.1834, 0.8475], ["O", 0.4223, 0.56, 0.791], ["Ga", 0.981, 0.6607, 0.7157], ["Ga", 0.1728, 0.1303, 0.5699], ["O", 0.3832, 0.7675, 0.6192], ["Ga", 0.7369, 0.46, 0.3981], ["Ga", 0.4369, 0.2139, 0.4214], ["O", 0.9587, 0.0544, 0.6555], ["H", 0.162, 0.496, 0.2794], ["H", 0.2933, 0.5399, 0.2388], ["H", 0.4959, 0.915, 0.2558], ["H", 0.9592, 0.4948, 0.215], ["H", 0.1832, 0.778, 0.9104], ["H", 0.8346, 0.5622, 0.9067], ["H", 0.6711, 0.4857, 0.9275], ["H", 0.4002, 0.6396, 0.9026]]}, "definitions": "The barrier for holes is the channel's valence edge less the insulator's, and that for electrons is the insulator's conduction edge less the channel's. By our own rule, the glass's valence edge passes over one filled level for every 20 anions, which in oxides usually puts it 0.2 to 0.7 eV under the highest, and with nitrogen can put it further. Its conduction edge passes over up to as many empty levels that are spread over fewer than ten atoms.", "run_times": ["r²SCAN and HSE06 on the channel in our DFT code, 2 runs (3 to 12 atoms): 22 to 28 s each on 16 vCPUs (AMD EPYC, Intel Xeon).", "melt, quench and vibrations of the glass with PET-MAD, 6 runs (124 atoms): 2,705 to 3,780 s each on 4 vCPUs (AMD EPYC).", "r²SCAN relaxation of the glass in our DFT code, 6 runs (124 atoms): 162 to 2,187 s each on 16 vCPUs (AMD EPYC, Intel Xeon).", "levels of the glass in our DFT code, once with HSE06 and twice with dielectric-dependent PBE0, 6 runs (124 atoms): 413 to 1,172 s each on 16 vCPUs (AMD EPYC, Intel Xeon).", "melt and quench of the film with PET-MAD, 16 runs (150 atoms): 1,989 to 5,674 s each on 4 vCPUs (AMD EPYC).", "relaxation of the sheet on the film with PET-MAD and D3, 16 runs (186 atoms): 515 to 1,269 s each on 4 vCPUs (AMD EPYC).", "r²SCAN+rVV10 relaxation of the stack in our DFT code, 16 runs (186 atoms): 65 to 136 s each on 16 vCPUs (AMD EPYC, Intel Xeon)."]}